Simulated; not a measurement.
{"material": "amorphous SiO₂/largely crystalline HfO₂ with an oxide layer of 75% Sr and 25% Ti", "family": "dipole layers between amorphous silica and largely crystalline hafnia", "design": {"dopant": "Ti", "codopant": "Sr", "share": 75}, "added_cations_1e14_per_cm2": {"Sr": 5.44, "Ti": 1.81}, "method": "Learned potentials made this structure. NEP89 quenched the two films, and PET-MAD relaxed them, and then, with every mass set to 25 u, melted the middle of the stack at 5000 K, held it at 3200 K for 4.5 ps, cooled it to 1400 K in 9 ps and then to 100 K, and relaxed it. r²SCAN at 500 eV (PAW, Γ point, dipole correction) then relaxed it for up to 12 steps, towards 0.12 eV/Å. Atoms tagged 0 stayed where the potentials put them, and those tagged 2 moved as one body. The undoped stacks' and crystalline oxides' values were calculated beforehand in the DFT code, with the same PAW files. A threshold shift is the vacuum step of a blank, which is the same stack with a layer of HfO₂, less this stack's.", "check_against_measurements": "This method missed its check: for six elements, differences between mean shifts were 0.32 V off, where 0.25 was allowed and predicting no change gives 0.44. That supports a large change's direction, and not its size. The other quantities are unchecked. Measured with Sr alone, in other stacks: the most negative of five caps of unknown dose (Kirsch et al., Applied Physics Letters, 2008), whose shifts were 0.25 to 0.6 V in size (Sivasubramani et al., VLSI Symposium 2007). Measured with Ti alone, in other stacks: about +0.25 V for 1 nm of its oxide (Maeng et al., Applied Physics Letters 96, 082905, 2010).", "limits": "There is no silicon channel, gate metal or fixed charge, and the layer was put at the interface by hand. The potentials have no explicit long-range electrostatics. PET-MAD's energies favour large dipoles more than r²SCAN's do, so it probably exaggerates differences between layers. The slab's free faces can set its gap. The melt's height is fixed by an assumed volume for each oxide, which the added thickness mostly repeats.", "note": "This is one small glass. Its step scatters from glass to glass by 0.6 to 1.2 V, depending on the layer, so only the mean of many is a prediction. A state's shares are as the DFT code divides it among the atoms, and another division would give other shares.", "zero_of_the_shifts": "The blank only adds HfO₂ to HfO₂, which should shift nothing, yet its vacuum step lies 0.26 ± 0.05 V from that of the stack with no layer, for an unknown cause. So the zero of these shifts is unsure by about that much, and those from the blank were mostly more negative than the measured ones.", "threshold_shift_of_all_cells_V": {"mean": -0.927, "standard_error": 0.08, "cells": 128, "mean_from_the_stack_with_no_layer": -0.662}, "r2SCAN": {"vacuum_step_hafnia_less_silica_eV": -1.704, "slab_gap_eV": 2.629, "highest_filled_state_shares": {"Si": 0.04, "O": 0.95, "Hf": 0.0, "Sr": 0.01, "Ti": 0.0}, "lowest_empty_state_shares": {"Si": 0.0, "O": 0.2, "Hf": 0.05, "Sr": 0.0, "Ti": 0.75}, "threshold_shift_V": -0.075, "largest_force_left_eV_per_angstrom": 0.208, "dopants": {"Sr": {"effective_coordination_number": 5.11, "oxygen_bond_angstrom": 2.511, "share_of_its_oxygens_on_Si": 0.42, "share_of_its_oxygens_on_Hf": 0.54}, "Ti": {"effective_coordination_number": 4.3, "oxygen_bond_angstrom": 1.886, "share_of_its_oxygens_on_Si": 0.36, "share_of_its_oxygens_on_Hf": 0.55}}, "Si_O_Si_bridges": 42, "oxygens_on_one_Si": 12, "O_O_bonds": 0}, "structure_from_the_learned_potentials": {"cell_angstrom": [10.5, 10.5, 29.0], "elements": "Si O O Si O O O O O O O O O O Si O O O O Si O Si O Si O O O Si O O Si O Si Si O O O O O Si O O Si Si Si Si Si O O O O O O Si Si O O O Si Si Si Si O O O O O O Si Si O O O O O Hf O O Hf Hf O O O Hf Hf O Hf O Hf O O Hf O O O O O O O O O O Hf Hf O Hf O Hf Hf Hf O O Hf O O O O O O O O Hf O O O O O O Hf O O Hf O Hf Hf O Hf O Hf Hf Hf O O O Sr Sr Sr O O O Sr Ti O Sr Sr O Ti O O O O O", "tags": "011000001100101101111111010100100110011011101011111001101100001100000110122221121212221222111222221221211121111121112211121121211222111122212122111111111111111111", "positions_angstrom": [[5.218, 5.362, 7.941], [10.311, 10.254, 14.298], [8.365, 5.504, 9.83], [4.324, 3.213, 6.052], [1.137, 1.319, 5.867], [6.629, 0.207, 6.07], [0.399, 10.289, 8.022], [4.559, 6.758, 7.382], [1.16, 1.866, 10.025], [3.651, 8.221, 16.794], [2.836, 3.386, 5.41], [2.194, 7.564, 6.598], [0.973, 8.371, 9.835], [7.838, 1.337, 8.187], [1.59, 3.298, 9.345], [1.65, 8.501, 13.699], [4.456, 1.588, 6.18], [9.009, 9.092, 9.736], [1.148, 10.327, 11.853], [0.149, 4.25, 13.718], [6.235, 10.436, 12.472], [4.298, 9.939, 9.351], [8.79, 10.451, 11.98], [4.402, 4.237, 14.572], [0.028, 6.51, 5.449], [7.927, 1.978, 13.285], [10.154, 7.907, 7.603], [8.79, 8.964, 11.33], [5.563, 3.87, 5.176], [4.366, 4.037, 7.474], [2.007, 0.947, 11.069], [4.326, 9.26, 6.229], [7.028, 4.199, 5.877], [9.52, 4.674, 9.013], [4.766, 8.134, 12.478], [3.38, 8.829, 8.594], [7.637, 2.713, 6.086], [5.407, 9.215, 10.238], [2.788, 3.809, 10.412], [1.472, 2.885, 6.146], [5.56, 5.741, 9.484], [1.277, 4.38, 12.497], [5.893, 8.974, 11.76], [0.607, 7.782, 6.279], [0.518, 9.432, 13.058], [0.201, 0.11, 6.4], [7.503, 0.925, 12.168], [6.625, 4.923, 11.75], [0.59, 4.598, 9.457], [5.376, 9.886, 18.202], [7.242, 6.381, 14.247], [1.792, 2.91, 7.738], [9.182, 0.542, 6.089], [6.835, 4.968, 10.168], [7.737, 2.348, 9.404], [9.522, 5.233, 7.499], [6.644, 3.539, 9.389], [2.522, 1.942, 12.236], [10.381, 8.952, 8.835], [7.81, 1.194, 6.585], [5.103, 0.162, 6.622], [3.623, 8.076, 7.168], [9.159, 3.111, 9.29], [7.303, 1.572, 10.722], [5.194, 0.178, 8.23], [0.514, 9.245, 5.565], [6.644, 5.122, 7.173], [0.252, 3.848, 5.673], [9.777, 5.136, 5.912], [2.625, 3.552, 12.064], [3.692, 3.288, 15.719], [8.309, 4.967, 5.19], [8.612, 7.298, 18.58], [5.44, 8.459, 22.0], [5.441, 5.74, 21.815], [1.943, 6.994, 23.397], [1.942, 5.741, 21.815], [3.67, 4.544, 20.244], [9.092, 5.618, 19.604], [5.438, 1.739, 23.389], [7.185, 4.93, 20.047], [3.688, 0.446, 23.753], [3.714, 9.832, 20.137], [7.189, 9.577, 22.286], [0.19, 4.332, 22.303], [1.937, 3.214, 22.006], [5.423, 0.831, 19.638], [7.187, 2.886, 23.823], [8.937, 1.739, 23.391], [8.94, 3.217, 22.01], [0.176, 9.819, 20.175], [1.93, 5.522, 19.748], [7.19, 9.769, 20.143], [7.189, 8.141, 23.819], [1.933, 0.49, 21.802], [8.944, 5.745, 21.821], [8.937, 0.492, 21.802], [1.942, 8.461, 21.999], [1.944, 4.408, 17.995], [0.188, 2.886, 23.824], [5.438, 0.488, 21.801], [5.258, 1.762, 17.572], [3.69, 4.329, 22.295], [1.988, 0.589, 19.588], [0.22, 4.415, 20.195], [7.188, 8.68, 18.313], [3.691, 8.142, 23.818], [5.301, 5.627, 19.604], [8.874, 0.649, 19.738], [0.297, 3.062, 17.982], [9.134, 4.722, 13.273], [5.684, 7.432, 18.843], [5.441, 6.993, 23.398], [0.513, 5.265, 14.906], [4.461, 10.311, 15.125], [9.802, 2.142, 16.603], [7.187, 0.444, 23.758], [3.693, 5.697, 23.77], [5.096, 4.489, 18.012], [7.374, 8.24, 11.645], [1.989, 1.732, 17.742], [3.691, 9.577, 22.282], [0.076, 2.689, 14.082], [3.275, 6.899, 19.175], [7.191, 5.698, 23.776], [4.069, 5.759, 14.921], [8.941, 8.464, 22.008], [1.964, 9.499, 18.323], [0.028, 8.534, 18.402], [5.44, 3.213, 22.004], [0.198, 5.698, 23.779], [1.937, 1.739, 23.39], [0.068, 1.778, 19.493], [3.678, 3.021, 17.706], [5.874, 0.246, 16.275], [6.915, 8.951, 16.364], [0.192, 9.579, 22.284], [0.185, 0.444, 23.759], [8.943, 6.996, 23.404], [9.233, 1.428, 14.784], [7.19, 4.331, 22.3], [7.257, 1.783, 19.407], [3.688, 2.887, 23.819], [0.195, 8.142, 23.817], [2.51, 7.62, 11.372], [9.499, 7.182, 14.71], [5.244, 7.793, 14.795], [9.95, 8.336, 12.346], [9.255, 4.43, 18.041], [7.452, 1.304, 15.764], [2.178, 6.256, 16.221], [7.284, 4.837, 13.452], [0.424, 6.856, 19.439], [7.198, 3.3, 17.231], [2.149, 10.028, 15.756], [3.276, 0.267, 10.298], [3.847, 8.524, 18.491], [8.958, 9.9, 18.161], [0.402, 8.045, 16.575], [6.029, 3.933, 14.561], [3.69, 1.865, 19.633], [3.844, 3.99, 13.02]]}, "structure_after_r2SCAN": {"cell_angstrom": [10.5, 10.5, 29.0], "elements": "Si O O Si O O O O O O O O O O Si O O O O Si O Si O Si O O O Si O O Si O Si Si O O O O O Si O O Si Si Si Si Si O O O O O O Si Si O O O Si Si Si Si O O O O O O Si Si O O O O O Hf O O Hf Hf O O O Hf Hf O Hf O Hf O O Hf O O O O O O O O O O Hf Hf O Hf O Hf Hf Hf O O Hf O O O O O O O O Hf O O O O O O Hf O O Hf O Hf Hf O Hf O Hf Hf Hf O O O Sr Sr Sr O O O Sr Ti O Sr Sr O Ti O O O O O", "tags": "011000001100101101111111010100100110011011101011111001101100001100000110122221121212221222111222221221211121111121112211121121211222111122212122111111111111111111", "positions_angstrom": [[5.218, 5.362, 7.941], [10.664, 9.964, 14.165], [8.356, 5.526, 9.808], [4.324, 3.213, 6.052], [1.137, 1.319, 5.867], [6.629, 0.207, 6.07], [0.399, 10.289, 8.022], [4.559, 6.758, 7.382], [1.035, 1.944, 10.032], [3.896, 7.654, 16.526], [2.836, 3.386, 5.41], [2.194, 7.564, 6.598], [0.967, 8.307, 9.804], [7.838, 1.337, 8.187], [1.583, 3.311, 9.318], [1.851, 8.218, 13.206], [4.456, 1.588, 6.18], [9.053, 9.271, 9.789], [1.042, 10.317, 11.668], [0.296, 4.051, 13.451], [6.162, 10.582, 12.456], [4.251, 9.988, 9.322], [8.74, 10.466, 12.265], [4.614, 3.822, 14.349], [0.028, 6.51, 5.449], [8.008, 2.206, 13.127], [10.154, 7.907, 7.603], [8.774, 9.054, 11.367], [5.563, 3.87, 5.176], [4.366, 4.037, 7.474], [1.922, 0.944, 10.954], [4.326, 9.26, 6.229], [7.028, 4.199, 5.877], [9.54, 4.711, 9.019], [4.822, 8.085, 12.471], [3.38, 8.829, 8.594], [7.637, 2.713, 6.086], [5.286, 9.303, 10.307], [2.889, 3.716, 10.276], [1.472, 2.885, 6.146], [5.559, 5.718, 9.496], [1.596, 4.324, 12.45], [5.842, 9.08, 11.804], [0.607, 7.782, 6.279], [0.687, 9.212, 12.801], [0.201, 0.11, 6.4], [7.467, 1.023, 12.183], [6.687, 4.892, 11.768], [0.62, 4.641, 9.461], [5.656, 9.358, 17.871], [7.558, 5.757, 14.354], [1.792, 2.91, 7.738], [9.182, 0.542, 6.089], [6.852, 4.958, 10.178], [7.78, 2.355, 9.385], [9.522, 5.233, 7.499], [6.653, 3.51, 9.444], [2.574, 1.828, 12.133], [10.381, 8.952, 8.835], [7.81, 1.194, 6.585], [5.103, 0.162, 6.622], [3.623, 8.076, 7.168], [9.178, 3.146, 9.261], [7.447, 1.471, 10.661], [5.194, 0.178, 8.23], [0.514, 9.245, 5.565], [6.644, 5.122, 7.173], [0.252, 3.848, 5.673], [9.777, 5.136, 5.912], [2.836, 3.406, 11.92], [3.834, 2.832, 15.415], [8.309, 4.967, 5.19], [8.885, 6.77, 18.258], [5.695, 7.915, 21.669], [5.696, 5.196, 21.485], [2.198, 6.451, 23.067], [2.197, 5.197, 21.485], [3.927, 3.969, 19.914], [9.342, 5.073, 19.265], [5.693, 1.195, 23.058], [7.434, 4.406, 19.723], [3.943, -0.098, 23.423], [3.992, 9.281, 19.815], [7.444, 9.033, 21.955], [0.445, 3.788, 21.972], [2.192, 2.67, 21.676], [5.685, 0.288, 19.31], [7.441, 2.342, 23.492], [9.192, 1.195, 23.061], [9.194, 2.674, 21.68], [0.425, 9.272, 19.852], [2.194, 4.966, 19.431], [7.45, 9.226, 19.82], [7.444, 7.597, 23.489], [2.188, -0.053, 21.472], [9.199, 5.201, 21.491], [9.191, -0.052, 21.472], [2.197, 7.917, 21.668], [2.184, 3.857, 17.686], [0.442, 2.342, 23.494], [5.693, -0.056, 21.471], [5.522, 1.252, 17.218], [3.944, 3.785, 21.965], [2.239, 0.051, 19.252], [0.472, 3.879, 19.874], [7.464, 8.147, 17.986], [3.946, 7.599, 23.488], [5.541, 5.09, 19.273], [9.118, 0.114, 19.412], [0.539, 2.527, 17.642], [9.388, 4.573, 12.798], [5.959, 6.884, 18.489], [5.695, 6.449, 23.068], [0.496, 4.919, 14.786], [4.722, 9.78, 14.887], [10.048, 1.689, 16.208], [7.441, -0.099, 23.428], [3.948, 5.154, 23.44], [5.334, 3.968, 17.68], [7.334, 8.38, 11.646], [2.231, 1.187, 17.414], [3.946, 9.034, 21.951], [0.191, 2.462, 13.679], [3.579, 6.337, 18.925], [7.446, 5.154, 23.445], [4.198, 5.326, 14.687], [9.196, 7.92, 21.677], [2.231, 8.957, 18.035], [0.288, 8.018, 18.089], [5.695, 2.669, 21.673], [0.453, 5.154, 23.448], [2.191, 1.195, 23.06], [0.304, 1.233, 19.146], [3.922, 2.486, 17.38], [6.167, -0.277, 15.954], [7.215, 8.421, 16.038], [0.446, 9.035, 21.953], [0.44, -0.1, 23.428], [9.198, 6.452, 23.073], [9.481, 1.09, 14.389], [7.444, 3.788, 21.97], [7.508, 1.238, 19.072], [3.942, 2.343, 23.489], [0.45, 7.598, 23.487], [2.73, 7.387, 11.066], [9.639, 6.929, 14.465], [5.526, 7.22, 14.571], [9.922, 8.282, 12.241], [9.474, 3.866, 17.739], [7.71, 0.77, 15.301], [2.327, 5.751, 15.976], [7.561, 4.362, 13.293], [0.713, 6.284, 19.018], [7.41, 2.858, 16.767], [2.412, 9.524, 15.481], [3.17, 0.375, 10.095], [4.157, 7.958, 18.207], [9.211, 9.378, 17.837], [0.678, 7.635, 16.248], [6.211, 3.52, 14.455], [3.946, 1.309, 19.296], [4.183, 3.656, 12.751]]}, "run_times": ["melt and quench of 2 cells with the learned potential PET-MAD, 64 runs (162 atoms): 2,042 to 5,028 s each on 4 vCPUs (AMD EPYC, Intel Xeon).", "r²SCAN relaxation, 128 runs (162 atoms): 118 to 1,230 s each on 16 vCPUs (AMD EPYC, Intel Xeon).", "HSE06 single point, 4 runs (162 atoms): 370 to 527 s each on 16 vCPUs (AMD EPYC)."]}